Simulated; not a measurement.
{"formula": "LaUO4", "space_group": "R-3m", "property": "magnetic ground state among collinear orders", "method": {"name": "r²SCAN+U (U = 1 eV on uranium)", "program": "dft", "known_error": "On oxides and halides of Ce and uranium we have tested it on only two measured magnets, which are too few to give its error."}, "notes": ["The moments are spins alone, and a site's is that within a sphere whose radius is about 0.4 of its atom's shortest bond.", "A label such as O2 counts that element's sites, in the structure's order.", "The values with spin–orbit coupling rest on a further run, with no atom moved and the spins started along c. All the others leave it out. A small change in an actinide's spin doesn't show that the coupling matters little.", "The moments on uranium are the spins alone, without the orbital moment, which opposes the spin and is usually as large or larger. The real moments on uranium, and their order, may be quite different, or they may vanish.", "In our tests on UO₂, CeO₂ and CeF₃, the gap in r²SCAN+U was about 1 to 3 eV too narrow (against the measured gaps in Chen and Kaltsoyannis, J. Phys. Chem. C 126, 11426, 2022; Lukens et al., Chemical Science, 2023; and Itoh et al., Journal of Luminescence, 2009).", "With spin–orbit coupling a gap in r²SCAN+U is usually too narrow, so it needn't be nearer the real one than the gap without.", "The nearest spins form triangles, whose three spins can't all be opposed. So a non-collinear order, which this search leaves out, may be lower."], "caution": "Some of these results are doubtful; see the notes after them.", "values": {"magnetic_order": "antiferromagnetic", "kind_of_order_is_decided_in_this_method": true, "net_moment_μB_per_formula_unit": 0.0, "site_moments_μB": {"U": [0.87, -0.87], "O2": [0.03, -0.03]}, "with_spin_orbit": {"sizes_of_spin_moments_μB": {"U": 0.8}}, "without_it_on_the_same_k_points": {"sizes_of_spin_moments_μB": {"U": 0.87}}, "list_of_orders": [{"order": "the ground state's order (spins opposed in half of the U–U pairs at 3.91 Å, 1/3 at 6.63 Å and all at 6.69 Å)", "energy_meV_per_magnetic_atom": -4.0}, {"order": "spins opposed in half of the U–U pairs at 3.91 Å, 2/3 at 6.63 Å and all at 6.69 Å", "energy_meV_per_magnetic_atom": -4.0}, {"order": "spins opposed in half of the U–U pairs at 3.91 Å, 2/3 at 6.63 Å and none at 6.69 Å", "energy_meV_per_magnetic_atom": -4.0}, {"order": "parallel spins", "energy_meV_per_magnetic_atom": 0}, {"order": "spins opposed in all of the U–U pairs at 3.91 Å, 1/3 at 6.63 Å and none at 6.69 Å", "energy_meV_per_magnetic_atom": 1.6}]}, "structure": {"cell": {"a": 3.953, "c": 18.675}, "sites": [["La", "3a", 0, 0, 0], ["U", "3b", 0, 0, 0.5], ["O", "6c", 0, 0, 0.1351], ["O", "6c", 0, 0, 0.3859]], "relaxed_in": "r²SCAN+U (U = 1 eV on uranium)", "starting_structure": "a calculated one from the Materials Project"}, "ground_state": {"method": "r²SCAN+U", "program": "dft", "energy_above_hull_meV_per_atom": 0}, "notes_on_the_results": {"notes": ["By their coarse meshes of k-points, the list's energies can be several meV off.", "Learned potentials relaxed some other structures of this formula and put them higher, and DFT didn't calculate them, so one may still be lower.", "Spins are opposed in 2/3 of the U–U pairs at 3.95 Å. The spins form alternating (101) layers, 3.4 Å apart.", "This is the lowest state found from eight collinear starts. The list's distances and energies, per U, are from rougher runs with fewer k-points, on the structure relaxed from parallel spins. With the two compared states relaxed and with the full k-points, this state lies 4.1 meV per U below parallel spins. The list leaves out further states, from +0.1 up.", "An order of the f orbitals strains the crystal by up to 2.4% and shifts atoms by up to 0.03 Å, which is averaged out in the structure that is given. Before that averaging, U has 8 O at 2.13 to 2.40 Å.", "The electrons with a U may settle in several states, and this is the lowest that a search found in this cell. The orbitals with a U have less symmetry than the starting structure, and the atoms were free to follow. An order of f orbitals can distort a crystal far more here than it really does."]}}